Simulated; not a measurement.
{"formula": "Mg30CoAlO32", "space_group": "P4/mmm", "property": "relaxed structure and formation energy", "method": {"name": "r²SCAN+U (U = 2.3 eV on Co)", "program": "dft", "known_error": "On oxides and halides with a U in our tests, it missed measured formation enthalpies by 0.03 eV per atom and volumes by 1% on average. Its competing phases and elements may have used any of our builds. Put on one zero, their energies agreed within 0.13 meV per atom in nine of ten, but about one magnetic run in fifty ended in another state."}, "notes": ["A learned potential took the relaxation's first steps, and DFT finished it. No distortion of lower symmetry was looked for, except any that an order of spins or orbitals brings, so the crystal may be unstable against one.", "The hull is built from a list of measured and predicted phases of these elements, in the same method. Most of those were relaxed by a learned potential and then loosely by DFT, which in a few left the potential's cell as it was.", "The energies of the metals with a U, and of O₂, F₂ and Cl₂, each have a shift that is fitted to measured formation enthalpies.", "A label such as Mg1 counts that element's sites, in the structure's order.", "The formation energy is relative to hcp Mg, Co's fitted energy, fcc Al and O₂'s fitted energy.", "In our tests on oxides, the gap in r²SCAN with a U missed measured ones by 0.5 eV on average, and was about as often too wide as too narrow.", "r²SCAN+U can choose the wrong magnetic order, or give one to a crystal that really has none."], "caution": "Some of these results are doubtful; see the notes after them.", "values": {"formation_energy_eV_per_atom": -2.984, "energy_above_hull_meV_per_atom": 27, "band_gap_eV": 2.24, "density_g_per_cm3": 3.71, "volume_Å3_per_atom": 9.27, "magnetic_order": "ferromagnetic", "kind_of_order_is_decided_in_this_method": false, "net_moment_μB_per_formula_unit": 2.0, "dimensions_of_bonding": 3, "is_polar": false, "nearest_neighbours_Å": {"Al–O": 1.87, "Mg–O": 2.01, "Co–O": 2.18}, "neighbours": {"Mg1, Mg2, Mg3, Mg5, Mg6, Mg7 and Mg8": "6 O at 2.07 to 2.20 Å [MgO₆ octahedron, angles 81 to 100°]", "Mg4": "6 O (2 at 2.01, 2 at 2.11 and 2 at 2.14 Å) [MgO₆ octahedron]", "Co": "6 O (4 at 2.18 and 2 at 2.33 Å) [CoO₆ octahedron]", "Al": "6 O (2 at 1.87 and 4 at 2.00 Å) [AlO₆ octahedron]", "O1, O3, O4, O5 and O8": "6 Mg at 2.07 to 2.14 Å", "O2": "1 Al at 1.87 Å, 4 Mg at 2.10 Å and 1 Co at 2.33 Å", "O6": "5 Mg (1 at 2.01, 2 at 2.07 and 2 at 2.08 Å) and 1 Co at 2.18 Å", "O7": "1 Al at 2.00 Å and 5 Mg (2 at 2.10, 2 at 2.14 and 1 at 2.20 Å)"}, "shortest_distances_of_other_pairs_Å": {"Mg–Mg": 2.94, "Mg–Co": 2.94, "Mg–Al": 2.97}, "lowest_mixture_of_other_formulas": [{"formula": "MgO", "space_group": "Fm-3m", "share_of_atoms": 0.938, "formation_energy_eV_per_atom": -3.047, "structure_is_from": "the Materials Project"}, {"formula": "CoAl2O4", "space_group": "Fd-3m", "share_of_atoms": 0.055, "formation_energy_eV_per_atom": -2.834, "structure_is_from": "the Materials Project"}, {"formula": "Co", "share_of_atoms": 0.008}], "energy_above_that_mixture_meV_per_atom": 27}, "structure": {"cell": {"a": 8.399, "c": 8.409}, "sites": [["Mg", "1a", 0, 0, 0], ["Mg", "1b", 0, 0, 0.5], ["Mg", "2e", 0, 0.5, 0.5], ["Mg", "2f", 0, 0.5, 0], ["Mg", "4j", 0.2521, 0.2521, 0], ["Mg", "4k", 0.2499, 0.2499, 0.5], ["Mg", "8s", 0.2503, 0, 0.2488], ["Mg", "8t", 0.2518, 0.5, 0.2463], ["Co", "1c", 0.5, 0.5, 0], ["Al", "1d", 0.5, 0.5, 0.5], ["O", "2g", 0, 0, 0.2515], ["O", "2h", 0.5, 0.5, 0.2773], ["O", "4i", 0, 0.5, 0.2542], ["O", "4l", 0.2489, 0, 0], ["O", "4m", 0.2516, 0, 0.5], ["O", "4n", 0.2399, 0.5, 0], ["O", "4o", 0.2621, 0.5, 0.5], ["O", "8r", 0.2506, 0.2506, 0.2506]], "relaxed_in": "r²SCAN+U (U = 2.3 eV on Co)", "before_relaxation": {"source": "a calculated one from the Materials Project", "space_group": "P4/mmm", "cell": {"a": 8.497, "c": 8.515}, "sites": [["Mg", "1a", 0, 0, 0], ["Mg", "1b", 0, 0, 0.5], ["Mg", "2e", 0, 0.5, 0.5], ["Mg", "2f", 0, 0.5, 0], ["Mg", "4j", 0.2522, 0.2522, 0], ["Mg", "4k", 0.25, 0.25, 0.5], ["Mg", "8s", 0.2504, 0, 0.2488], ["Mg", "8t", 0.252, 0.5, 0.2462], ["Co", "1c", 0.5, 0.5, 0], ["Al", "1d", 0.5, 0.5, 0.5], ["O", "2g", 0, 0, 0.2515], ["O", "2h", 0.5, 0.5, 0.2778], ["O", "4i", 0, 0.5, 0.2542], ["O", "4l", 0.2491, 0, 0], ["O", "4m", 0.2517, 0, 0.5], ["O", "4n", 0.2404, 0.5, 0], ["O", "4o", 0.2623, 0.5, 0.5], ["O", "8r", 0.2506, 0.2506, 0.2505]]}}, "notes_on_the_results": {"notes": ["Through its 6 O, each Mg shares edges with 10 to 12 Mg, 0 to 1 Co and 0 to 1 Al, and corners with 4 to 6 Mg (Mg–O–Mg 166 to 180°), 0 to 2 Co and 0 to 2 Al. Through its 6 O, Co shares edges with 12 Mg, and corners with 4 Mg and 2 Al. Through its 6 O, Al shares edges with 12 Mg, and corners with 4 Mg and 2 Co.", "No other structure of this formula was found to lie lower.", "The lowest calculated mixture of competing phases rests on the fitted energy of Co, with which that metal's compounds are usually off by 0.1 eV for each of its atoms, and seldom by over 0.3. Alloys and other metal-rich compounds of Co are left out in r²SCAN+U, and one of them might lower the mixture.", "The magnetic order is undecided, since the lowest states are too close to rank with confidence. The spins lie 8.4 Å or more apart and hardly couple, so they would be paramagnetic at all but the lowest temperatures.", "Occupations of the d shells' natural orbitals, out of 1 for each spin, with U = 2.3 eV on Co: Co, majority 1.00, 0.99 × 2, 0.98 × 2 and minority 0.98, 0.97 × 2, 0.06, 0.05.", "Whether the band gap is direct is left open, since the calculated cell is nearly 32 copies of a smaller one, whose bands it folds together."]}, "run_times": {"relaxation_and_ground_state": ["The learned potential PET-OMat, first guess at the structure, which DFT may not use (64 atoms): 10 s on 4 vCPUs (Intel Xeon).", "r²SCAN+U single point, 6 runs: from 27 s (64 atoms, 3×3×3 k-mesh, spin-polarised) to 59 s (64 atoms, 16 k-points, spin-polarised, light settings) on 4 vCPUs, summing to 4.2 min.", "r²SCAN+U single point, 3 runs (spin-polarised): from 23 s (128 atoms, 8 k-points, light settings) to 86 s (128 atoms, 4×4×4 k-mesh) on 16 vCPUs (AMD EPYC), summing to 2.6 min.", "r²SCAN+U single point, 3 runs (spin-polarised): from 4 s (128 atoms, 8 k-points, light settings) to 5 s (64 atoms, 128 k-points) on one H100 GPU, summing to 13 s.", "r²SCAN+U relaxation (64 atoms, 3×3×3 k-mesh, spin-polarised, 5 steps): 30 s on 16 vCPUs (AMD EPYC).", "r²SCAN+U single point with band energies (64 atoms, 128 k-points, bands at 52 k-points, spin-polarised): 6 s on one H100 GPU.", "r²SCAN+U single point with band energies (64 atoms, 128 k-points, bands at 30 k-points, spin-polarised): 81 s on 16 vCPUs (AMD EPYC).", "Together these used 89 vCPU-minutes and 19 s of an H100."]}}